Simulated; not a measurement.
{"formula": "TiNiC", "space_group": "P-62m", "property": "relaxed structure and formation energy", "method": {"name": "r²SCAN", "program": "dft", "known_error": "On alloys and other crystals with few anions or none in our tests, it missed measured formation enthalpies by 0.05 eV per atom and volumes by 1.5% on average. Its competing phases and elements may have used any of our builds. Put on one zero, their energies agreed within 0.13 meV per atom in nine of ten, but about one magnetic run in fifty ended in another state."}, "notes": ["The hull is built from a list of measured and predicted phases of these elements, in the same method. Most of those were relaxed by a learned potential and then loosely by DFT, which in a few left the potential's cell as it was.", "In our tests the cohesive energies of 22 transition metals missed by 0.4 eV per atom on average, and a compound carries its elements' errors in proportion.", "The states at the Fermi level are averaged over about 0.1 eV.", "A label such as C1 counts that element's sites, in the structure's order.", "Our list of phases has no other structure of this formula, so none was compared."], "values": {"formation_energy_eV_per_atom": -0.421, "energy_above_hull_meV_per_atom": 233, "cohesive_energy_eV_per_atom": 6.07, "band_gap_eV": 0.0, "states_at_fermi_level_per_eV_per_atom": 0.23, "unenhanced_sommerfeld_coefficient_mJ_per_K2_per_mol_of_atoms": 0.53, "density_g_per_cm3": 6.82, "volume_Å3_per_atom": 9.63, "magnetic_order": "none", "dimensions_of_bonding": 3, "is_polar": false, "nearest_neighbours_Å": {"Ni–C": 2.12, "Ti–C": 2.28}, "neighbours": {"Ti": "5 C (1 at 2.28 and 4 at 2.33 Å), 6 Ni (2 at 2.47 and 4 at 2.55 Å) and 4 Ti at 2.96 Å", "Ni": "4 C (2 at 2.12 and 2 at 2.14 Å), 6 Ti (2 at 2.47 and 4 at 2.55 Å) and 2 Ni at 2.51 Å [NiC₄ tetrahedron, angles 95 to 116°]", "C1": "6 Ni at 2.14 Å and 3 Ti at 2.28 Å [CNi₆Ti₃ tricapped trigonal prism]", "C2": "3 Ni at 2.12 Å and 6 Ti at 2.33 Å [CNi₃Ti₆ tricapped trigonal prism]"}, "lowest_mixture_of_other_formulas": [{"formula": "TiC", "space_group": "Fm-3m", "share_of_atoms": 0.667, "formation_energy_eV_per_atom": -0.98, "structure_is_from": "the Materials Project"}, {"formula": "Ni", "share_of_atoms": 0.333}], "energy_above_that_mixture_meV_per_atom": 233}, "structure": {"cell": {"a": 5.629, "c": 3.157}, "sites": [["Ti", "3f", 0.4048, 0, 0], ["Ni", "3g", 0.743, 0, 0.5], ["C", "1a", 0, 0, 0], ["C", "2d", "1/3", "2/3", 0.5]], "relaxed_in": "r²SCAN", "before_relaxation": {"source": "a guess, made by putting other elements into a known structure and scaling its cell", "space_group": "P-62m", "cell": {"a": 5.465, "c": 3.368}, "sites": [["Ti", "3f", 0.4351, 0, 0], ["Ni", "3g", 0.7572, 0, 0.5], ["C", "1a", 0, 0, 0], ["C", "2d", "1/3", "2/3", 0.5]]}}, "notes_on_the_results": {"notes": ["DFT reaches this structure both by itself and after a learned potential has taken the relaxation's first steps. No distortion of lower symmetry was looked for, except any that an order of spins or orbitals brings, so the crystal may be unstable against one.", "Through its 5 C, Ti shares edges with 6 Ti and 6 Ni, and corners with 10 Ti (Ti–C–Ti 120 to 137°) and 6 Ni. Through its 4 C, Ni shares edges with 6 Ti and 2 Ni, and corners with 6 Ti and 10 Ni (Ni–C–Ni 95 to 141°).", "The formation energy is relative to ω-Ti (lower in r²SCAN than its usual form), ferromagnetic fcc Ni and graphite.", "No lower state came from starting with parallel spins.", "It has no gap, as the valence and conduction bands overlap, by at least 0.50 eV."]}, "run_times": {"relaxation_and_ground_state": ["The learned potential PET-OMat, first guess at the structure, which DFT may not use (9 atoms): 9 s on 4 vCPUs (Intel Xeon).", "r²SCAN single point, 6 runs (9 atoms): from 8 s (112 k-points, spin-polarised) to 16 s (1,296 k-points) on 4 vCPUs (AMD EPYC), summing to 65 s.", "r²SCAN relaxation, 4 runs (9 atoms): from 7 s (225 k-points, 2 steps) to 23 s (200 k-points, spin-polarised, 7 steps) on 4 vCPUs (AMD EPYC), summing to 67 s.", "r²SCAN single point with band energies, 2 runs (9 atoms, 637 k-points): 13 s (bands at 27 k-points) and 24 s (bands at 223 k-points) on 4 vCPUs (AMD EPYC).", "r²SCAN single point with band energies (9 atoms, 637 k-points, bands at 632 k-points): 14 s on 16 vCPUs (AMD EPYC).", "Together these used 16 vCPU-minutes."]}}